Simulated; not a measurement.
{"formula": "YNiAs2", "space_group": "P4/nmm", "property": "Bader charges", "method": {"name": "r²SCAN, with Bader's analysis of the density", "program": "our DFT code", "known_error": "In our tests on over 100 crystals, our DFT code's and VASP's mean charges of an element differed by 0.01 e in the median, and by about 0.3 e at most, in perchlorates, where our DFT code's match a calculation with all the electrons."}, "notes": ["Sites are numbered by element in the order of the structure's list, and are given only where an element's atoms differ by 0.05 e or more.", "A Bader charge is not an oxidation state: in a salt it's usually smaller, and in an alloy it also counts how the atoms share the space.", "Our own script averages the atoms' charges, and gives any maximum of the density on a bond between two like atoms of a non-metal or metalloid to those atoms.", "Electrons between the atoms, as in an electride, count as an atom's unless the density has a maximum there."], "structure": {"origin_choice": 2, "cell": {"a": 3.933, "c": 9.444}, "sites": [["Y", "2c", 0.25, 0.25, 0.2603], ["Ni", "2a", 0.75, 0.25, 0], ["As", "2b", 0.75, 0.25, 0.5], ["As", "2c", 0.25, 0.25, 0.8622]], "relaxed_in": "r²SCAN", "starting_structure": "a calculated one from the Alexandria database"}, "values": {"mean_charges_e": {"Y": 1.74, "Ni": -0.08, "As": -0.83}, "charges_of_unlike_sites_e": {"As1": -0.72, "As2": -0.94}, "mean_basin_volumes_Å3": {"Y": 14.9, "Ni": 12.5, "As": 22.8}}, "ground_state": {"method": "r²SCAN", "program": "our DFT code", "energy_above_hull_meV_per_atom": 97, "magnetic_order": "none"}, "run_times": {"this_property": ["Our DFT code, r²SCAN single point with Bader charges (8 atoms, 588 k-points): 27 s on 4 vCPUs (AMD EPYC)."]}}